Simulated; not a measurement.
{"material": "amorphous Al₀.₅Zr₀.₅O₁.₀₇N₀.₄₆ on GaN", "family": "amorphous insulators on GaN and silicon carbide", "design": {"channel": "GaN", "host": "Zr", "guest": "Al", "share": 0.5, "nitrogen": 0.3}, "what": "one cell of amorphous Al₀.₅Zr₀.₅O₁.₀₇N₀.₄₆", "formula": "Al22Zr22N20O47", "method": "Quenched from the melt with the learned potential PET-MAD, which also gave the vibrations, and relaxed with its cell in r²SCAN (our DFT code). The gap with vibrations is from one snapshot, so its difference from the gap at rest is noisy. A gap is at Γ. It passes over one filled level for every 20 anions, and up to as many empty ones that are spread over fewer than ten atoms. The optical permittivity is from r²SCAN in VASP.", "check_against_measurements": {"summary": "Barriers for holes were compared with 18 photoemission values from three groups, mostly of simple oxides on GaN. A change of insulator within one group's values was 0.63 eV off, against 1.03 eV for predicting no change, but among the metal oxides alone it was hardly better than predicting no change. Barriers for electrons failed the same check (1.6 eV off, no better than no change), and oxynitrides, the interface's own dipole and the other properties are unchecked.", "properties": {"barrier for holes": {"bar": "missed, with an error in a change of 0.63 eV, where 0.5 was allowed and predicting no change gives 1.03", "least_change_taken_as_resolved": "0.65 eV"}}, "failed": {"barrier for electrons": "an error in a change of 1.63 eV, against a bar of 0.50 and 1.60 for predicting no change"}}, "known_limit": "Against 12 measured cases on GaN and SiC, ten of this method's conduction edges were within about 0.8 eV, as often high as low. MgO's was about 3 eV too low, and that of an oxide of Al and Ti 1.5 eV too high. So a change in the barrier for electrons between insulators was no better than predicting none.", "caveats": ["By our own rule, a cell is partly crystallised if its cations' strongest Bragg peak is over half a perfect crystal's. Glassy ones have 0.15 to 0.4 of it, and some lie between.", "The hybrid's gaps of these glasses can miss those of real films by about 2 eV either way. Silica's is 9.9 eV against a measured 8.9 (Afanas'ev and Stesmans, 2000), and MgO's barriers on GaN are 2.3 eV for holes and 0.1 for electrons, against a measured 1.2 and 2.8 (Supardan and colleagues, 2019)."], "quench_ps": 13.8, "partly_crystallised": false, "density_g_cm3": 4.491, "optical_permittivity_zz": 4.463, "gap_ev": {"r2scan": 3.09, "hse06": 3.964, "dielectric_dependent_pbe0": 4.505, "dielectric_dependent_pbe0_with_vibrations": 4.299}, "cations": {"Al": {"anions_around": 4.409, "median_bond_angstrom": 1.84}, "Zr": {"anions_around": 6.455, "median_bond_angstrom": 2.183}}, "largest_force_left_ev_angstrom": 0.034, "structure_from_learned_potential": {"lattice_angstrom": [[11.045, 0.0, 0.0], [0.0, 11.045, 0.0], [0.0, 0.0, 11.045]], "sites_fractional": [["O", 0.6039, 0.8257, 0.8358], ["O", 0.7271, 0.1124, 0.729], ["O", 0.9984, 0.4119, 0.9485], ["Al", 0.3697, 0.4507, 0.6356], ["N", 0.9514, 0.7349, 0.8647], ["Zr", 0.7857, 0.0056, 0.5842], ["Al", 0.5229, 0.9112, 0.422], ["O", 0.1437, 0.9904, 0.381], ["Zr", 0.3836, 0.6672, 0.4673], ["Zr", 0.8911, 0.4855, 0.2325], ["O", 0.4695, 0.4409, 0.0185], ["O", 0.0056, 0.845, 0.0979], ["N", 0.4072, 0.0173, 0.3531], ["N", 0.3095, 0.4268, 0.7887], ["O", 0.4794, 0.5098, 0.514], ["Zr", 0.6334, 0.5497, 0.6629], ["Al", 0.0163, 0.258, 0.8651], ["Zr", 0.099, 0.153, 0.6115], ["O", 0.8862, 0.969, 0.9036], ["Zr", 0.3736, 0.1829, 0.4947], ["O", 0.2126, 0.767, 0.4007], ["Al", 0.522, 0.1274, 0.0017], ["Al", 0.5269, 0.8422, 0.6751], ["Al", 0.8408, 0.2447, 0.3544], ["O", 0.0064, 0.758, 0.3035], ["N", 0.6227, 0.2472, 0.9388], ["O", 0.5123, 0.6826, 0.6574], ["O", 0.8419, 0.8579, 0.7024], ["Al", 0.9058, 0.7413, 0.1725], ["O", 0.5382, 0.7355, 0.3902], ["N", 0.5209, 0.9702, 0.0697], ["O", 0.7467, 0.6342, 0.7998], ["Al", 0.6737, 0.9356, 0.1486], ["O", 0.0323, 0.0969, 0.085], ["N", 0.6263, 0.9163, 0.5557], ["O", 0.8783, 0.2158, 0.9456], ["Zr", 0.1257, 0.7433, 0.9878], ["N", 0.7624, 0.8017, 0.0787], ["Al", 0.8778, 0.1852, 0.1186], ["N", 0.3823, 0.1487, 0.9014], ["O", 0.2948, 0.3416, 0.5433], ["Al", 0.2702, 0.5429, 0.8896], ["N", 0.1633, 0.9041, 0.9122], ["N", 0.7956, 0.1846, 0.5028], ["O", 0.9104, 0.3861, 0.3939], ["Zr", 0.0288, 0.8529, 0.4575], ["Al", 0.7548, 0.2227, 0.8428], ["Al", 0.9314, 0.9744, 0.0549], ["Al", 0.457, 0.2906, 0.2805], ["N", 0.2649, 0.0716, 0.6326], ["O", 0.8533, 0.8912, 0.4375], ["O", 0.7694, 0.3457, 0.7352], ["Zr", 0.8954, 0.56, 0.9095], ["O", 0.0735, 0.1026, 0.8116], ["Al", 0.2848, 0.9164, 0.4049], ["Zr", 0.7216, 0.7603, 0.4061], ["O", 0.0081, 0.2899, 0.7034], ["N", 0.7073, 0.4318, 0.5271], ["O", 0.646, 0.9143, 0.3032], ["Zr", 0.4667, 0.8138, 0.9561], ["O", 0.2349, 0.4894, 0.0391], ["O", 0.1337, 0.6083, 0.8429], ["O", 0.5272, 0.4006, 0.7108], ["O", 0.1488, 0.8198, 0.6604], ["Zr", 0.8982, 0.3956, 0.5847], ["Al", 0.1544, 0.6665, 0.2857], ["O", 0.3023, 0.263, 0.3178], ["O", 0.3307, 0.6831, 0.9429], ["N", 0.5055, 0.2022, 0.154], ["O", 0.2236, 0.711, 0.148], ["O", 0.9816, 0.7088, 0.564], ["Zr", 0.1245, 0.1456, 0.2638], ["O", 0.9294, 0.5393, 0.7081], ["Al", 0.3962, 0.0761, 0.7509], ["Zr", 0.7773, 0.8223, 0.8869], ["O", 0.0787, 0.4698, 0.5399], ["O", 0.7385, 0.5194, 0.045], ["Zr", 0.1747, 0.4107, 0.3848], ["O", 0.9628, 0.6086, 0.0874], ["O", 0.2649, 0.07, 0.144], ["O", 0.9957, 0.0031, 0.5994], ["Zr", 0.4416, 0.3348, 0.8694], ["Zr", 0.0238, 0.9185, 0.7807], ["O", 0.1549, 0.2589, 0.9541], ["N", 0.4055, 0.9113, 0.7744], ["Al", 0.2884, 0.8978, 0.6578], ["N", 0.5196, 0.6912, 0.0973], ["Zr", 0.1094, 0.6125, 0.6575], ["O", 0.5351, 0.4365, 0.2591], ["O", 0.4841, 0.1675, 0.6531], ["O", 0.1112, 0.225, 0.4417], ["O", 0.7956, 0.0422, 0.1174], ["O", 0.2818, 0.591, 0.6045], ["Al", 0.8595, 0.6948, 0.6753], ["Al", 0.6791, 0.6562, 0.122], ["Zr", 0.6476, 0.256, 0.6004], ["Al", 0.4228, 0.0551, 0.193], ["O", 0.0608, 0.5348, 0.2971], ["Al", 0.5797, 0.4285, 0.4194], ["N", 0.2988, 0.5537, 0.3216], ["Zr", 0.6308, 0.3561, 0.0931], ["O", 0.0996, 0.3264, 0.1991], ["N", 0.7814, 0.6387, 0.2646], ["O", 0.9413, 0.1472, 0.2774], ["Zr", 0.2054, 0.081, 0.9662], ["Al", 0.1236, 0.3806, 0.0506], ["O", 0.7469, 0.6696, 0.5619], ["N", 0.7932, 0.313, 0.1958], ["Zr", 0.3764, 0.5805, 0.1392], ["N", 0.3819, 0.8533, 0.5283], ["N", 0.5298, 0.2675, 0.434]]}, "structure_after_r2scan": {"lattice_angstrom": [[11.091, -0.114, -0.073], [-0.114, 11.186, 0.045], [-0.073, 0.045, 10.829]], "sites_fractional": [["O", 0.6043, 0.8223, 0.8362], ["O", 0.727, 0.11, 0.7293], ["O", 0.9977, 0.4102, 0.9529], ["Al", 0.3679, 0.4515, 0.6358], ["N", 0.9536, 0.7362, 0.8609], ["Zr", 0.7841, 0.0067, 0.5819], ["Al", 0.5243, 0.9115, 0.4206], ["O", 0.1473, 0.9889, 0.3819], ["Zr", 0.384, 0.6704, 0.4718], ["Zr", 0.8873, 0.4884, 0.2329], ["O", 0.471, 0.4426, 0.0181], ["O", 0.0067, 0.8469, 0.0965], ["N", 0.4092, 0.0167, 0.3551], ["N", 0.3057, 0.427, 0.7909], ["O", 0.4783, 0.5111, 0.5145], ["Zr", 0.6306, 0.5508, 0.6635], ["Al", 0.0166, 0.2573, 0.8672], ["Zr", 0.1006, 0.1539, 0.6148], ["O", 0.8862, 0.9658, 0.9014], ["Zr", 0.3714, 0.1827, 0.4943], ["O", 0.216, 0.7655, 0.4019], ["Al", 0.5227, 0.1289, 0.0003], ["Al", 0.5234, 0.8415, 0.673], ["Al", 0.8418, 0.2449, 0.3529], ["O", 0.0103, 0.7551, 0.3043], ["N", 0.6236, 0.2486, 0.9382], ["O", 0.5111, 0.6826, 0.6565], ["O", 0.842, 0.8559, 0.6984], ["Al", 0.9078, 0.7428, 0.1727], ["O", 0.5355, 0.7378, 0.3886], ["N", 0.5206, 0.9725, 0.0683], ["O", 0.748, 0.6329, 0.8028], ["Al", 0.6738, 0.9358, 0.1462], ["O", 0.0336, 0.0945, 0.0862], ["N", 0.6283, 0.9135, 0.556], ["O", 0.8801, 0.2118, 0.9462], ["Zr", 0.1266, 0.746, 0.9867], ["N", 0.7633, 0.8034, 0.0804], ["Al", 0.878, 0.1839, 0.1187], ["N", 0.3814, 0.1492, 0.9012], ["O", 0.2949, 0.3399, 0.5443], ["Al", 0.2671, 0.5441, 0.8891], ["N", 0.1654, 0.9056, 0.909], ["N", 0.7897, 0.1836, 0.4999], ["O", 0.9093, 0.3852, 0.3956], ["Zr", 0.0301, 0.8533, 0.4585], ["Al", 0.755, 0.2201, 0.8437], ["Al", 0.9306, 0.9738, 0.0562], ["Al", 0.4557, 0.2916, 0.2778], ["N", 0.2648, 0.0705, 0.6351], ["O", 0.8552, 0.8899, 0.4355], ["O", 0.7715, 0.3417, 0.7356], ["Zr", 0.9002, 0.5601, 0.9092], ["O", 0.072, 0.104, 0.8134], ["Al", 0.2866, 0.9148, 0.4049], ["Zr", 0.7197, 0.7623, 0.4051], ["O", 0.0073, 0.2894, 0.7034], ["N", 0.7054, 0.4339, 0.5286], ["O", 0.646, 0.915, 0.3027], ["Zr", 0.465, 0.8172, 0.9546], ["O", 0.2363, 0.4892, 0.0416], ["O", 0.1292, 0.6055, 0.8436], ["O", 0.5236, 0.4019, 0.7141], ["O", 0.1458, 0.8236, 0.6529], ["Zr", 0.8966, 0.3962, 0.5875], ["Al", 0.1545, 0.6646, 0.2868], ["O", 0.3028, 0.2601, 0.3153], ["O", 0.329, 0.6839, 0.9408], ["N", 0.5052, 0.203, 0.153], ["O", 0.2246, 0.7111, 0.148], ["O", 0.9796, 0.7061, 0.561], ["Zr", 0.1262, 0.1439, 0.2636], ["O", 0.9278, 0.5398, 0.7068], ["Al", 0.3981, 0.0748, 0.752], ["Zr", 0.7779, 0.8173, 0.8856], ["O", 0.0796, 0.4695, 0.5405], ["O", 0.7407, 0.5206, 0.0479], ["Zr", 0.1742, 0.4094, 0.3831], ["O", 0.9628, 0.6137, 0.0863], ["O", 0.2655, 0.0699, 0.1447], ["O", 0.995, 0.0067, 0.598], ["Zr", 0.4366, 0.3366, 0.8717], ["Zr", 0.0214, 0.9193, 0.7791], ["O", 0.1556, 0.2596, 0.957], ["N", 0.4081, 0.912, 0.7773], ["Al", 0.2871, 0.8991, 0.6603], ["N", 0.5211, 0.6914, 0.0948], ["Zr", 0.1086, 0.612, 0.6534], ["O", 0.5347, 0.4369, 0.2571], ["O", 0.4868, 0.1627, 0.6516], ["O", 0.1134, 0.2231, 0.4424], ["O", 0.7966, 0.0411, 0.1163], ["O", 0.2826, 0.5916, 0.6094], ["Al", 0.8607, 0.6945, 0.6741], ["Al", 0.6794, 0.6565, 0.1215], ["Zr", 0.6474, 0.2544, 0.5979], ["Al", 0.4234, 0.0569, 0.1928], ["O", 0.0594, 0.5327, 0.2932], ["Al", 0.5764, 0.4307, 0.4205], ["N", 0.2968, 0.5526, 0.3236], ["Zr", 0.6329, 0.3566, 0.092], ["O", 0.1045, 0.325, 0.2035], ["N", 0.7823, 0.6404, 0.2664], ["O", 0.9423, 0.1504, 0.2783], ["Zr", 0.2058, 0.0822, 0.9645], ["Al", 0.1254, 0.3798, 0.0529], ["O", 0.7439, 0.6698, 0.5619], ["N", 0.7948, 0.3124, 0.1928], ["Zr", 0.3778, 0.5814, 0.1397], ["N", 0.384, 0.8534, 0.5324], ["N", 0.5261, 0.2713, 0.4352]]}, "run_times": ["r²SCAN and HSE06 on the channel's crystal in our DFT code (4 atoms): 11 s on 16 vCPUs (Intel Xeon).", "melt, quench and vibrations of the glass with PET-MAD, 6 runs (111 atoms): 904 to 1,406 s each on 4 vCPUs (Intel Xeon).", "r²SCAN relaxation of the glass in our DFT code, 6 runs (111 atoms): 122 to 848 s each on 16 vCPUs (AMD EPYC, Intel Xeon).", "levels of the glass in our DFT code, once with HSE06 and twice with dielectric-dependent PBE0, 6 runs (111 atoms): 263 to 396 s each on 16 vCPUs (AMD EPYC, Intel Xeon).", "melt and quench of the insulator on the channel with PET-MAD, 10 runs (297 atoms): 745 to 3,485 s each on 16 vCPUs (AMD EPYC, Intel Xeon).", "r²SCAN relaxation of the stack in our DFT code, 10 runs (387 atoms): 355 to 824 s each on 16 vCPUs (AMD EPYC, Intel Xeon)."]}